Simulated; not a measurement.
{"material": "amorphous Si₀.₇Tm₀.₃O₁.₈₅ on GaN", "family": "amorphous insulators on GaN and silicon carbide", "design": {"channel": "GaN", "host": "Si", "guest": "Tm", "share": 0.3, "nitrogen": 0}, "what": "one periodic stack of amorphous Si₀.₇Tm₀.₃O₁.₈₅ and GaN(0001), with two interfaces", "formula": "Ga120Tm12H18N120O83Si28", "method": "Quenched from the melt with the learned potential PET-MAD, and partly relaxed in r²SCAN (our DFT code) with the channel's inner planes held. The barriers use this stack's line-up, HSE06 edges for the channel, and dielectric-dependent PBE0 edges for the vibrating glass. The channel is two mirrored halves, whose backs are capped with hydrogen and face each other across a gap.", "check_against_measurements": {"summary": "Barriers for holes were compared with 18 photoemission values from three groups, mostly of simple oxides on GaN. A change of insulator within one group's values was 0.63 eV off, against 1.03 eV for predicting no change, but among the metal oxides alone it was hardly better than predicting no change. Barriers for electrons failed the same check (1.6 eV off, no better than no change), and oxynitrides, the interface's own dipole and the other properties are unchecked.", "properties": {"barrier for holes": {"bar": "missed, with an error in a change of 0.63 eV, where 0.5 was allowed and predicting no change gives 1.03", "least_change_taken_as_resolved": "0.65 eV"}}, "failed": {"barrier for electrons": "an error in a change of 1.63 eV, against a bar of 0.50 and 1.60 for predicting no change"}}, "known_limit": "Against 12 measured cases on GaN and SiC, ten of this method's conduction edges were within about 0.8 eV, as often high as low. MgO's was about 3 eV too low, and that of an oxide of Al and Ti 1.5 eV too high. So a change in the barrier for electrons between insulators was no better than predicting none. Where our DFT code holds a lanthanide's 4f shell in the core, it uses pslibrary's PAW files with an added f projector. That projector was set by agreement with VASP, so a repeat in VASP isn't wholly independent.", "caveats": ["The learned potential treated Tm as Lu. DFT has Tm with its 4f shell in the core, so the edges leave out any 4f levels.", "By our own rule, a cell is partly crystallised if its cations' strongest Bragg peak is over half a perfect crystal's. Glassy ones have 0.15 to 0.4 of it, and some lie between.", "The hybrid's gaps of these glasses can miss those of real films by about 2 eV either way. Silica's is 9.9 eV against a measured 8.9 (Afanas'ev and Stesmans, 2000), and MgO's barriers on GaN are 2.3 eV for holes and 0.1 for electrons, against a measured 1.2 and 2.8 (Supardan and colleagues, 2019)."], "against_photoemission": "This very pair wasn't compared. In the check's SiO₂ on GaN, the barrier for holes is within 0.1 eV of the median of 2 series of measurements (whose values span 1.2 eV). This design may miss by another amount.", "quench_ps": 13.8, "partly_crystallised": false, "strongest_bragg_peak_of_the_cations": 0.254, "barriers_ev": {"electrons": 3.093, "holes": 1.868}, "r2scan_gap_at_one_k_point_ev": 2.247, "largest_force_left_ev_angstrom": 0.105, "structure_from_learned_potential": {"lattice_angstrom": [[9.567, 5.524, 0.0], [-9.567, 5.524, 0.0], [0.0, 0.0, 46.279]], "sites_fractional": [["Ga", 0.9977, 0.4967, 0.6006], ["Ga", 0.1663, 0.8344, 0.6065], ["Ga", 0.0009, 0.0012, 0.6054], ["Ga", 0.1752, 0.3371, 0.6053], ["Ga", 0.335, 0.6688, 0.6053], ["Ga", 0.3299, 0.1617, 0.6096], ["Ga", 0.5048, 0.5085, 0.6036], ["Ga", 0.6706, 0.8408, 0.6058], ["Ga", 0.4987, 0.9983, 0.608], ["Ga", 0.6567, 0.3293, 0.6121], ["Ga", 0.8382, 0.6745, 0.609], ["Ga", 0.8361, 0.1701, 0.6051], ["N", 0.1642, 0.6666, 0.5924], ["N", 0.3344, 0.9998, 0.5933], ["N", 0.1704, 0.1674, 0.5927], ["N", 0.3358, 0.5055, 0.5905], ["N", 0.5002, 0.8351, 0.592], ["N", 0.4967, 0.3325, 0.5941], ["N", 0.6751, 0.675, 0.5925], ["N", 0.8383, 0.0067, 0.5913], ["N", 0.6644, 0.1691, 0.5943], ["N", 0.8273, 0.4967, 0.5961], ["N", 0.0017, 0.8334, 0.5913], ["N", 0.0078, 0.3363, 0.591], ["Ga", 0.1677, 0.6682, 0.5497], ["Ga", 0.3337, 0.0005, 0.5509], ["Ga", 0.1678, 0.1663, 0.5506], ["Ga", 0.3334, 0.5008, 0.5494], ["Ga", 0.5004, 0.8341, 0.5502], ["Ga", 0.499, 0.3319, 0.5513], ["Ga", 0.6687, 0.6687, 0.5504], ["Ga", 0.8344, 0.0008, 0.5498], ["Ga", 0.6655, 0.1672, 0.5514], ["Ga", 0.8299, 0.4993, 0.5511], ["Ga", 0.0, 0.8331, 0.5502], ["Ga", 0.0014, 0.3326, 0.5491], ["N", 0.0, 0.5, 0.5363], ["N", 0.1667, 0.8333, 0.5363], ["N", 0.0, 0.0, 0.5363], ["N", 0.1667, 0.3333, 0.5363], ["N", 0.3333, 0.6667, 0.5363], ["N", 0.3333, 0.1667, 0.5363], ["N", 0.5, 0.5, 0.5363], ["N", 0.6667, 0.8333, 0.5363], ["N", 0.5, 0.0, 0.5363], ["N", 0.6667, 0.3333, 0.5363], ["N", 0.8333, 0.6667, 0.5363], ["N", 0.8333, 0.1667, 0.5363], ["Ga", 0.0, 0.5, 0.494], ["Ga", 0.1667, 0.8333, 0.494], ["Ga", 0.0, 0.0, 0.494], ["Ga", 0.1667, 0.3333, 0.494], ["Ga", 0.3333, 0.6667, 0.494], ["Ga", 0.3333, 0.1667, 0.494], ["Ga", 0.5, 0.5, 0.494], ["Ga", 0.6667, 0.8333, 0.494], ["Ga", 0.5, 0.0, 0.494], ["Ga", 0.6667, 0.3333, 0.494], ["Ga", 0.8333, 0.6667, 0.494], ["Ga", 0.8333, 0.1667, 0.494], ["N", 0.1667, 0.6667, 0.4802], ["N", 0.3333, 1.0, 0.4802], ["N", 0.1667, 0.1667, 0.4802], ["N", 0.3333, 0.5, 0.4802], ["N", 0.5, 0.8333, 0.4802], ["N", 0.5, 0.3333, 0.4802], ["N", 0.6667, 0.6667, 0.4802], ["N", 0.8333, 1.0, 0.4802], ["N", 0.6667, 0.1667, 0.4802], ["N", 0.8333, 0.5, 0.4802], ["N", 0.0, 0.8333, 0.4802], ["N", 1.0, 0.3333, 0.4802], ["Ga", 0.1667, 0.6667, 0.4379], ["Ga", 0.3333, 1.0, 0.4379], ["Ga", 0.1667, 0.1667, 0.4379], ["Ga", 0.3333, 0.5, 0.4379], ["Ga", 0.5, 0.8333, 0.4379], ["Ga", 0.5, 0.3333, 0.4379], ["Ga", 0.6667, 0.6667, 0.4379], ["Ga", 0.8333, 1.0, 0.4379], ["Ga", 0.6667, 0.1667, 0.4379], ["Ga", 0.8333, 0.5, 0.4379], ["Ga", 0.0, 0.8333, 0.4379], ["Ga", 1.0, 0.3333, 0.4379], ["N", 0.0, 0.5, 0.4241], ["N", 0.1667, 0.8333, 0.4241], ["N", 0.0, 0.0, 0.4241], ["N", 0.1667, 0.3333, 0.4241], ["N", 0.3333, 0.6667, 0.4241], ["N", 0.3333, 0.1667, 0.4241], ["N", 0.5, 0.5, 0.4241], ["N", 0.6667, 0.8333, 0.4241], ["N", 0.5, 0.0, 0.4241], ["N", 0.6667, 0.3333, 0.4241], ["N", 0.8333, 0.6667, 0.4241], ["N", 0.8333, 0.1667, 0.4241], ["Ga", 0.0, 0.5, 0.3818], ["Ga", 0.1667, 0.8333, 0.3818], ["Ga", 0.0, 0.0, 0.3818], ["Ga", 0.1667, 0.3333, 0.3818], ["Ga", 0.3333, 0.6667, 0.3818], ["Ga", 0.3333, 0.1667, 0.3818], ["Ga", 0.5, 0.5, 0.3818], ["Ga", 0.6667, 0.8333, 0.3818], ["Ga", 0.5, 0.0, 0.3818], ["Ga", 0.6667, 0.3333, 0.3818], ["Ga", 0.8333, 0.6667, 0.3818], ["Ga", 0.8333, 0.1667, 0.3818], ["N", 0.1667, 0.6667, 0.368], ["N", 0.3333, 1.0, 0.368], ["N", 0.1667, 0.1667, 0.368], ["N", 0.3333, 0.5, 0.368], ["N", 0.5, 0.8333, 0.368], ["N", 0.5, 0.3333, 0.368], ["N", 0.6667, 0.6667, 0.368], ["N", 0.8333, 1.0, 0.368], ["N", 0.6667, 0.1667, 0.368], ["N", 0.8333, 0.5, 0.368], ["N", 0.0, 0.8333, 0.368], ["N", 1.0, 0.3333, 0.368], ["H", 0.3333, 1.0, 0.3459], ["H", 0.1667, 0.1667, 0.3459], ["H", 0.3333, 0.5, 0.3459], ["H", 0.5, 0.8333, 0.3459], ["H", 0.6667, 0.6667, 0.3459], ["H", 0.6667, 0.1667, 0.3459], ["H", 0.8333, 0.5, 0.3459], ["H", 0.0, 0.8333, 0.3459], ["H", 1.0, 0.3333, 0.3459], ["Ga", 0.9913, 0.4916, 0.9984], ["Ga", 0.1673, 0.8329, 0.0013], ["Ga", 0.9968, 0.9993, 0.0069], ["Ga", 0.1612, 0.3319, 0.9989], ["Ga", 0.3223, 0.6622, 0.0041], ["Ga", 0.3345, 0.1648, 0.999], ["Ga", 0.4925, 0.4968, 0.9995], ["Ga", 0.6555, 0.826, 0.9999], ["Ga", 0.4955, 0.9976, 0.998], ["Ga", 0.6608, 0.3284, 0.9988], ["Ga", 0.8313, 0.6639, 0.0], ["Ga", 0.8255, 0.1619, 0.0015], ["N", 0.1531, 0.6597, 0.0143], ["N", 0.3309, 0.9977, 0.0143], ["N", 0.166, 0.1662, 0.0128], ["N", 0.3252, 0.4942, 0.0149], ["N", 0.4936, 0.8324, 0.0146], ["N", 0.4971, 0.3344, 0.0137], ["N", 0.6643, 0.6639, 0.0131], ["N", 0.8255, 0.9923, 0.0136], ["N", 0.6606, 0.1619, 0.0142], ["N", 0.8282, 0.4952, 0.0128], ["N", 0.9985, 0.8329, 0.0144], ["N", 0.9948, 0.3297, 0.0144], ["Ga", 0.164, 0.665, 0.0565], ["Ga", 0.3341, 0.0002, 0.056], ["Ga", 0.1692, 0.1689, 0.0563], ["Ga", 0.3326, 0.4986, 0.0565], ["Ga", 0.4996, 0.8347, 0.0563], ["Ga", 0.5003, 0.334, 0.0556], ["Ga", 0.6662, 0.666, 0.0556], ["Ga", 0.8306, 0.999, 0.0568], ["Ga", 0.6651, 0.1661, 0.0559], ["Ga", 0.8327, 0.4984, 0.0554], ["Ga", 1.0, 0.8318, 0.057], ["Ga", 0.0, 0.3338, 0.056], ["N", 0.0, 0.5, 0.0699], ["N", 0.1667, 0.8333, 0.0699], ["N", 0.0, 0.0, 0.0699], ["N", 0.1667, 0.3333, 0.0699], ["N", 0.3333, 0.6667, 0.0699], ["N", 0.3333, 0.1667, 0.0699], ["N", 0.5, 0.5, 0.0699], ["N", 0.6667, 0.8333, 0.0699], ["N", 0.5, 0.0, 0.0699], ["N", 0.6667, 0.3333, 0.0699], ["N", 0.8333, 0.6667, 0.0699], ["N", 0.8333, 0.1667, 0.0699], ["Ga", 0.0, 0.5, 0.1122], ["Ga", 0.1667, 0.8333, 0.1122], ["Ga", 0.0, 0.0, 0.1122], ["Ga", 0.1667, 0.3333, 0.1122], ["Ga", 0.3333, 0.6667, 0.1122], ["Ga", 0.3333, 0.1667, 0.1122], ["Ga", 0.5, 0.5, 0.1122], ["Ga", 0.6667, 0.8333, 0.1122], ["Ga", 0.5, 0.0, 0.1122], ["Ga", 0.6667, 0.3333, 0.1122], ["Ga", 0.8333, 0.6667, 0.1122], ["Ga", 0.8333, 0.1667, 0.1122], ["N", 0.1667, 0.6667, 0.1261], ["N", 0.3333, 1.0, 0.1261], ["N", 0.1667, 0.1667, 0.1261], ["N", 0.3333, 0.5, 0.1261], ["N", 0.5, 0.8333, 0.1261], ["N", 0.5, 0.3333, 0.1261], ["N", 0.6667, 0.6667, 0.1261], ["N", 0.8333, 1.0, 0.1261], ["N", 0.6667, 0.1667, 0.1261], ["N", 0.8333, 0.5, 0.1261], ["N", 0.0, 0.8333, 0.1261], ["N", 1.0, 0.3333, 0.1261], ["Ga", 0.1667, 0.6667, 0.1684], ["Ga", 0.3333, 1.0, 0.1684], ["Ga", 0.1667, 0.1667, 0.1684], ["Ga", 0.3333, 0.5, 0.1684], ["Ga", 0.5, 0.8333, 0.1684], ["Ga", 0.5, 0.3333, 0.1684], ["Ga", 0.6667, 0.6667, 0.1684], ["Ga", 0.8333, 1.0, 0.1684], ["Ga", 0.6667, 0.1667, 0.1684], ["Ga", 0.8333, 0.5, 0.1684], ["Ga", 0.0, 0.8333, 0.1684], ["Ga", 1.0, 0.3333, 0.1684], ["N", 0.0, 0.5, 0.1822], ["N", 0.1667, 0.8333, 0.1822], ["N", 0.0, 0.0, 0.1822], ["N", 0.1667, 0.3333, 0.1822], ["N", 0.3333, 0.6667, 0.1822], ["N", 0.3333, 0.1667, 0.1822], ["N", 0.5, 0.5, 0.1822], ["N", 0.6667, 0.8333, 0.1822], ["N", 0.5, 0.0, 0.1822], ["N", 0.6667, 0.3333, 0.1822], ["N", 0.8333, 0.6667, 0.1822], ["N", 0.8333, 0.1667, 0.1822], ["Ga", 0.0, 0.5, 0.2245], ["Ga", 0.1667, 0.8333, 0.2245], ["Ga", 0.0, 0.0, 0.2245], ["Ga", 0.1667, 0.3333, 0.2245], ["Ga", 0.3333, 0.6667, 0.2245], ["Ga", 0.3333, 0.1667, 0.2245], ["Ga", 0.5, 0.5, 0.2245], ["Ga", 0.6667, 0.8333, 0.2245], ["Ga", 0.5, 0.0, 0.2245], ["Ga", 0.6667, 0.3333, 0.2245], ["Ga", 0.8333, 0.6667, 0.2245], ["Ga", 0.8333, 0.1667, 0.2245], ["N", 0.1667, 0.6667, 0.2383], ["N", 0.3333, 1.0, 0.2383], ["N", 0.1667, 0.1667, 0.2383], ["N", 0.3333, 0.5, 0.2383], ["N", 0.5, 0.8333, 0.2383], ["N", 0.5, 0.3333, 0.2383], ["N", 0.6667, 0.6667, 0.2383], ["N", 0.8333, 1.0, 0.2383], ["N", 0.6667, 0.1667, 0.2383], ["N", 0.8333, 0.5, 0.2383], ["N", 0.0, 0.8333, 0.2383], ["N", 1.0, 0.3333, 0.2383], ["H", 0.3333, 1.0, 0.2604], ["H", 0.1667, 0.1667, 0.2604], ["H", 0.3333, 0.5, 0.2604], ["H", 0.5, 0.8333, 0.2604], ["H", 0.6667, 0.6667, 0.2604], ["H", 0.6667, 0.1667, 0.2604], ["H", 0.8333, 0.5, 0.2604], ["H", 0.0, 0.8333, 0.2604], ["H", 1.0, 0.3333, 0.2604], ["O", 0.5245, 0.1788, 0.7626], ["O", 0.1626, 0.8214, 0.9613], ["O", 0.1291, 0.448, 0.728], ["O", 0.2543, 0.7216, 0.6976], ["Tm", 0.9154, 0.4819, 0.9094], ["O", 0.599, 0.8457, 0.772], ["Tm", 0.2993, 0.3977, 0.7232], ["Si", 0.8688, 0.8108, 0.7292], ["O", 0.8898, 0.682, 0.8191], ["O", 0.492, 0.0186, 0.9584], ["O", 0.9316, 0.4548, 0.8622], ["O", 0.8733, 0.2508, 0.6406], ["O", 0.8884, 0.4613, 0.8065], ["O", 0.9408, 0.2869, 0.914], ["Si", 0.462, 0.4788, 0.8069], ["O", 0.8424, 0.1584, 0.9624], ["Si", 0.4665, 0.2494, 0.6703], ["Tm", 0.102, 0.1344, 0.7822], ["O", 0.4059, 0.3547, 0.6822], ["O", 0.0604, 0.8868, 0.6915], ["O", 0.0184, 0.9194, 0.9327], ["O", 0.1173, 0.1826, 0.7356], ["O", 0.9954, 0.8752, 0.7538], ["Si", 0.9749, 0.2966, 0.9496], ["Tm", 0.6413, 0.8708, 0.9134], ["O", 0.6536, 0.2457, 0.8403], ["O", 0.4557, 0.5835, 0.8319], ["Tm", 0.7399, 0.4688, 0.8408], ["Si", 0.1411, 0.8789, 0.7632], ["Tm", 0.4746, 0.1504, 0.8072], ["O", 0.2153, 0.0121, 0.7848], ["O", 0.8652, 0.6685, 0.7167], ["O", 0.924, 0.4781, 0.7397], ["Si", 0.6052, 0.9476, 0.6641], ["O", 0.2235, 0.3504, 0.6435], ["O", 0.0818, 0.7204, 0.7791], ["Si", 0.564, 0.698, 0.7566], ["O", 0.8781, 0.679, 0.9618], ["O", 0.6913, 0.9072, 0.6424], ["Si", 0.1761, 0.4301, 0.8047], ["Tm", 0.8626, 0.2615, 0.8229], ["O", 0.9749, 0.4448, 0.9574], ["O", 0.7043, 0.0764, 0.8038], ["O", 0.882, 0.983, 0.791], ["O", 0.317, 0.6603, 0.9645], ["O", 0.776, 0.5406, 0.8883], ["O", 0.7079, 0.7226, 0.9148], ["O", 0.2924, 0.373, 0.8009], ["Si", 0.9968, 0.9703, 0.9016], ["O", 0.4046, 0.9554, 0.8329], ["O", 0.0363, 0.6978, 0.917], ["O", 0.9878, 0.1828, 0.6858], ["O", 0.0118, 0.9873, 0.6439], ["Tm", 0.9135, 0.8759, 0.8296], ["O", 0.4657, 0.5242, 0.9614], ["Si", 0.5834, 0.7204, 0.8463], ["O", 0.8035, 0.5766, 0.7687], ["Tm", 0.2295, 0.6588, 0.7453], ["Tm", 0.2582, 0.7369, 0.9219], ["O", 0.5651, 0.8078, 0.8706], ["O", 0.5042, 0.5469, 0.6418], ["O", 0.4337, 0.6955, 0.9188], ["Tm", 0.2651, 0.9228, 0.6887], ["O", 0.1514, 0.9043, 0.8497], ["O", 0.0967, 0.0838, 0.8302], ["O", 0.7044, 0.7315, 0.7398], ["Si", 0.5096, 0.2604, 0.7355], ["O", 0.221, 0.5652, 0.7861], ["O", 0.6842, 0.6547, 0.8568], ["O", 0.3417, 0.5381, 0.6852], ["O", 0.8775, 0.9551, 0.7179], ["O", 0.9111, 0.8357, 0.8789], ["O", 0.6938, 0.8352, 0.8227], ["O", 0.6426, 0.3013, 0.9599], ["O", 0.4059, 0.317, 0.7444], ["O", 0.3623, 0.166, 0.9608], ["O", 0.139, 0.0796, 0.8858], ["O", 0.151, 0.8413, 0.6463], ["Si", 0.2686, 0.8533, 0.8521], ["O", 0.66, 0.3967, 0.7256], ["Si", 0.3671, 0.4479, 0.6596], ["O", 0.8732, 0.7092, 0.6478], ["O", 0.5434, 0.5833, 0.7809], ["Si", 0.8581, 0.1494, 0.8918], ["Si", 0.2006, 0.0725, 0.8536], ["O", 0.1208, 0.3118, 0.9599], ["Si", 0.8652, 0.2141, 0.6737], ["O", 0.1425, 0.4419, 0.8391], ["Si", 0.104, 0.5362, 0.8599], ["Si", 0.8053, 0.5264, 0.7357], ["Si", 0.9253, 0.6091, 0.7921], ["Si", 0.0114, 0.8532, 0.6577], ["O", 0.3133, 0.6768, 0.644], ["O", 0.4154, 0.6292, 0.7397], ["O", 0.8972, 0.2061, 0.7357], ["Si", 0.499, 0.1671, 0.9468], ["O", 0.5408, 0.3953, 0.8161], ["O", 0.4941, 0.9843, 0.6483], ["O", 0.2369, 0.8705, 0.7382], ["O", 0.8889, 0.0297, 0.9069], ["O", 0.8974, 0.3542, 0.6918], ["O", 0.3652, 0.1623, 0.85], ["Tm", 0.5199, 0.0959, 0.8742], ["Si", 0.7656, 0.6809, 0.8881], ["Si", 0.3547, 0.691, 0.6772], ["O", 0.3302, 0.881, 0.8856], ["O", 0.5014, 0.1763, 0.9124], ["Si", 0.9606, 0.368, 0.7239], ["O", 0.0364, 0.2864, 0.795], ["O", 0.3413, 0.1336, 0.6502], ["Si", 0.4548, 0.6566, 0.9514], ["O", 0.1413, 0.5555, 0.8944], ["O", 0.7148, 0.0821, 0.6831], ["O", 0.5113, 0.8163, 0.6856], ["O", 0.1806, 0.6891, 0.8449], ["O", 0.9043, 0.1739, 0.8594], ["Si", 0.0174, 0.7789, 0.9441], ["O", 0.6095, 0.3226, 0.6519], ["Si", 0.9687, 0.1233, 0.7185], ["O", 0.6913, 0.0796, 0.8966], ["O", 0.4564, 0.1704, 0.7025], ["O", 0.6018, 0.8023, 0.9611], ["Si", 0.7181, 0.9455, 0.7949]]}, "structure_after_r2scan": {"lattice_angstrom": [[9.567, 5.524, 0.0], [-9.567, 5.524, 0.0], [0.0, 0.0, 46.279]], "sites_fractional": [["Ga", 0.9959, 0.4929, 0.6014], ["Ga", 0.1636, 0.8317, 0.6068], ["Ga", 0.9991, 0.9987, 0.6049], ["Ga", 0.1742, 0.3347, 0.6052], ["Ga", 0.3333, 0.6666, 0.6049], ["Ga", 0.3287, 0.1602, 0.6098], ["Ga", 0.5028, 0.5064, 0.6037], ["Ga", 0.6701, 0.8413, 0.6053], ["Ga", 0.4967, 0.9955, 0.6085], ["Ga", 0.6549, 0.3261, 0.6121], ["Ga", 0.8339, 0.6692, 0.6071], ["Ga", 0.834, 0.1663, 0.6059], ["N", 0.1619, 0.6646, 0.5927], ["N", 0.3321, 0.9975, 0.5939], ["N", 0.1693, 0.1647, 0.5928], ["N", 0.3344, 0.5035, 0.5905], ["N", 0.4984, 0.8336, 0.5919], ["N", 0.4954, 0.3307, 0.5942], ["N", 0.6719, 0.6736, 0.5922], ["N", 0.8383, 0.0055, 0.5908], ["N", 0.6627, 0.1662, 0.5945], ["N", 0.8255, 0.493, 0.5955], ["N", 0.0002, 0.8308, 0.5911], ["N", 0.0066, 0.3335, 0.5911], ["Ga", 0.1669, 0.6678, 0.55], ["Ga", 0.3336, 0.0002, 0.5512], ["Ga", 0.1678, 0.1661, 0.5507], ["Ga", 0.3332, 0.5006, 0.5494], ["Ga", 0.5001, 0.8342, 0.5502], ["Ga", 0.4989, 0.3316, 0.5514], ["Ga", 0.668, 0.6686, 0.5501], ["Ga", 0.8344, 0.001, 0.5496], ["Ga", 0.6653, 0.1667, 0.5516], ["Ga", 0.83, 0.4986, 0.551], ["Ga", 0.0002, 0.8331, 0.55], ["Ga", 0.0013, 0.3323, 0.5493], ["N", 0.0, 0.5, 0.5363], ["N", 0.1667, 0.8333, 0.5363], ["N", 0.0, 0.0, 0.5363], ["N", 0.1667, 0.3333, 0.5363], ["N", 0.3333, 0.6667, 0.5363], ["N", 0.3333, 0.1667, 0.5363], ["N", 0.5, 0.5, 0.5363], ["N", 0.6667, 0.8333, 0.5363], ["N", 0.5, 0.0, 0.5363], ["N", 0.6667, 0.3333, 0.5363], ["N", 0.8333, 0.6667, 0.5363], ["N", 0.8333, 0.1667, 0.5363], ["Ga", 0.0, 0.5, 0.494], ["Ga", 0.1667, 0.8333, 0.494], ["Ga", 0.0, 0.0, 0.494], ["Ga", 0.1667, 0.3333, 0.494], ["Ga", 0.3333, 0.6667, 0.494], ["Ga", 0.3333, 0.1667, 0.494], ["Ga", 0.5, 0.5, 0.494], ["Ga", 0.6667, 0.8333, 0.494], ["Ga", 0.5, 0.0, 0.494], ["Ga", 0.6667, 0.3333, 0.494], ["Ga", 0.8333, 0.6667, 0.494], ["Ga", 0.8333, 0.1667, 0.494], ["N", 0.1667, 0.6667, 0.4802], ["N", 0.3333, 1.0, 0.4802], ["N", 0.1667, 0.1667, 0.4802], ["N", 0.3333, 0.5, 0.4802], ["N", 0.5, 0.8333, 0.4802], ["N", 0.5, 0.3333, 0.4802], ["N", 0.6667, 0.6667, 0.4802], ["N", 0.8333, 1.0, 0.4802], ["N", 0.6667, 0.1667, 0.4802], ["N", 0.8333, 0.5, 0.4802], ["N", 0.0, 0.8333, 0.4802], ["N", 1.0, 0.3333, 0.4802], ["Ga", 0.1667, 0.6667, 0.4379], ["Ga", 0.3333, 1.0, 0.4379], ["Ga", 0.1667, 0.1667, 0.4379], ["Ga", 0.3333, 0.5, 0.4379], ["Ga", 0.5, 0.8333, 0.4379], ["Ga", 0.5, 0.3333, 0.4379], ["Ga", 0.6667, 0.6667, 0.4379], ["Ga", 0.8333, 1.0, 0.4379], ["Ga", 0.6667, 0.1667, 0.4379], ["Ga", 0.8333, 0.5, 0.4379], ["Ga", 0.0, 0.8333, 0.4379], ["Ga", 1.0, 0.3333, 0.4379], ["N", 0.0, 0.5, 0.4241], ["N", 0.1667, 0.8333, 0.4241], ["N", 0.0, 0.0, 0.4241], ["N", 0.1667, 0.3333, 0.4241], ["N", 0.3333, 0.6667, 0.4241], ["N", 0.3333, 0.1667, 0.4241], ["N", 0.5, 0.5, 0.4241], ["N", 0.6667, 0.8333, 0.4241], ["N", 0.5, 0.0, 0.4241], ["N", 0.6667, 0.3333, 0.4241], ["N", 0.8333, 0.6667, 0.4241], ["N", 0.8333, 0.1667, 0.4241], ["Ga", 0.0, 0.5, 0.3818], ["Ga", 0.1667, 0.8333, 0.3818], ["Ga", 0.0, 0.0, 0.3818], ["Ga", 0.1667, 0.3333, 0.3818], ["Ga", 0.3333, 0.6667, 0.3818], ["Ga", 0.3333, 0.1667, 0.3818], ["Ga", 0.5, 0.5, 0.3818], ["Ga", 0.6667, 0.8333, 0.3818], ["Ga", 0.5, 0.0, 0.3818], ["Ga", 0.6667, 0.3333, 0.3818], ["Ga", 0.8333, 0.6667, 0.3818], ["Ga", 0.8333, 0.1667, 0.3818], ["N", 0.1667, 0.6667, 0.368], ["N", 0.3333, 1.0, 0.368], ["N", 0.1667, 0.1667, 0.368], ["N", 0.3333, 0.5, 0.368], ["N", 0.5, 0.8333, 0.368], ["N", 0.5, 0.3333, 0.368], ["N", 0.6667, 0.6667, 0.368], ["N", 0.8333, 1.0, 0.368], ["N", 0.6667, 0.1667, 0.368], ["N", 0.8333, 0.5, 0.368], ["N", 0.0, 0.8333, 0.368], ["N", 1.0, 0.3333, 0.368], ["H", 0.3333, 1.0, 0.3459], ["H", 0.1667, 0.1667, 0.3459], ["H", 0.3333, 0.5, 0.3459], ["H", 0.5, 0.8333, 0.3459], ["H", 0.6667, 0.6667, 0.3459], ["H", 0.6667, 0.1667, 0.3459], ["H", 0.8333, 0.5, 0.3459], ["H", 0.0, 0.8333, 0.3459], ["H", 1.0, 0.3333, 0.3459], ["Ga", 0.9967, 0.4949, 0.9981], ["Ga", 0.1735, 0.8367, 0.0019], ["Ga", 0.0015, 0.0016, 0.0065], ["Ga", 0.1666, 0.3344, 0.9994], ["Ga", 0.3286, 0.6653, 0.0028], ["Ga", 0.339, 0.1673, 0.9986], ["Ga", 0.4984, 0.5009, 0.9987], ["Ga", 0.6627, 0.8301, 0.9997], ["Ga", 0.4997, 0.9996, 0.9979], ["Ga", 0.6648, 0.3309, 0.9992], ["Ga", 0.8386, 0.668, 0.9991], ["Ga", 0.8308, 0.1656, 0.0008], ["N", 0.1597, 0.6622, 0.0139], ["N", 0.3371, 0.0019, 0.0146], ["N", 0.1706, 0.1683, 0.0129], ["N", 0.3311, 0.4981, 0.0144], ["N", 0.4992, 0.8347, 0.0142], ["N", 0.5008, 0.3377, 0.0136], ["N", 0.6707, 0.667, 0.0127], ["N", 0.8309, 0.9964, 0.0135], ["N", 0.6653, 0.1638, 0.0141], ["N", 0.8334, 0.4986, 0.0125], ["N", 0.0036, 0.8358, 0.0146], ["N", 0.9993, 0.3328, 0.0144], ["Ga", 0.1649, 0.665, 0.0562], ["Ga", 0.3351, 0.001, 0.0561], ["Ga", 0.1697, 0.1691, 0.0562], ["Ga", 0.3334, 0.4993, 0.0562], ["Ga", 0.5001, 0.8349, 0.056], ["Ga", 0.5006, 0.3346, 0.0554], ["Ga", 0.667, 0.6661, 0.0553], ["Ga", 0.8311, 0.9995, 0.0566], ["Ga", 0.6656, 0.166, 0.0557], ["Ga", 0.8333, 0.499, 0.0552], ["Ga", 0.0002, 0.8321, 0.0569], ["Ga", 0.0002, 0.3341, 0.056], ["N", 0.0, 0.5, 0.0699], ["N", 0.1667, 0.8333, 0.0699], ["N", 0.0, 0.0, 0.0699], ["N", 0.1667, 0.3333, 0.0699], ["N", 0.3333, 0.6667, 0.0699], ["N", 0.3333, 0.1667, 0.0699], ["N", 0.5, 0.5, 0.0699], ["N", 0.6667, 0.8333, 0.0699], ["N", 0.5, 0.0, 0.0699], ["N", 0.6667, 0.3333, 0.0699], ["N", 0.8333, 0.6667, 0.0699], ["N", 0.8333, 0.1667, 0.0699], ["Ga", 0.0, 0.5, 0.1122], ["Ga", 0.1667, 0.8333, 0.1122], ["Ga", 0.0, 0.0, 0.1122], ["Ga", 0.1667, 0.3333, 0.1122], ["Ga", 0.3333, 0.6667, 0.1122], ["Ga", 0.3333, 0.1667, 0.1122], ["Ga", 0.5, 0.5, 0.1122], ["Ga", 0.6667, 0.8333, 0.1122], ["Ga", 0.5, 0.0, 0.1122], ["Ga", 0.6667, 0.3333, 0.1122], ["Ga", 0.8333, 0.6667, 0.1122], ["Ga", 0.8333, 0.1667, 0.1122], ["N", 0.1667, 0.6667, 0.1261], ["N", 0.3333, 1.0, 0.1261], ["N", 0.1667, 0.1667, 0.1261], ["N", 0.3333, 0.5, 0.1261], ["N", 0.5, 0.8333, 0.1261], ["N", 0.5, 0.3333, 0.1261], ["N", 0.6667, 0.6667, 0.1261], ["N", 0.8333, 1.0, 0.1261], ["N", 0.6667, 0.1667, 0.1261], ["N", 0.8333, 0.5, 0.1261], ["N", 0.0, 0.8333, 0.1261], ["N", 1.0, 0.3333, 0.1261], ["Ga", 0.1667, 0.6667, 0.1684], ["Ga", 0.3333, 1.0, 0.1684], ["Ga", 0.1667, 0.1667, 0.1684], ["Ga", 0.3333, 0.5, 0.1684], ["Ga", 0.5, 0.8333, 0.1684], ["Ga", 0.5, 0.3333, 0.1684], ["Ga", 0.6667, 0.6667, 0.1684], ["Ga", 0.8333, 1.0, 0.1684], ["Ga", 0.6667, 0.1667, 0.1684], ["Ga", 0.8333, 0.5, 0.1684], ["Ga", 0.0, 0.8333, 0.1684], ["Ga", 1.0, 0.3333, 0.1684], ["N", 0.0, 0.5, 0.1822], ["N", 0.1667, 0.8333, 0.1822], ["N", 0.0, 0.0, 0.1822], ["N", 0.1667, 0.3333, 0.1822], ["N", 0.3333, 0.6667, 0.1822], ["N", 0.3333, 0.1667, 0.1822], ["N", 0.5, 0.5, 0.1822], ["N", 0.6667, 0.8333, 0.1822], ["N", 0.5, 0.0, 0.1822], ["N", 0.6667, 0.3333, 0.1822], ["N", 0.8333, 0.6667, 0.1822], ["N", 0.8333, 0.1667, 0.1822], ["Ga", 0.0, 0.5, 0.2245], ["Ga", 0.1667, 0.8333, 0.2245], ["Ga", 0.0, 0.0, 0.2245], ["Ga", 0.1667, 0.3333, 0.2245], ["Ga", 0.3333, 0.6667, 0.2245], ["Ga", 0.3333, 0.1667, 0.2245], ["Ga", 0.5, 0.5, 0.2245], ["Ga", 0.6667, 0.8333, 0.2245], ["Ga", 0.5, 0.0, 0.2245], ["Ga", 0.6667, 0.3333, 0.2245], ["Ga", 0.8333, 0.6667, 0.2245], ["Ga", 0.8333, 0.1667, 0.2245], ["N", 0.1667, 0.6667, 0.2383], ["N", 0.3333, 1.0, 0.2383], ["N", 0.1667, 0.1667, 0.2383], ["N", 0.3333, 0.5, 0.2383], ["N", 0.5, 0.8333, 0.2383], ["N", 0.5, 0.3333, 0.2383], ["N", 0.6667, 0.6667, 0.2383], ["N", 0.8333, 1.0, 0.2383], ["N", 0.6667, 0.1667, 0.2383], ["N", 0.8333, 0.5, 0.2383], ["N", 0.0, 0.8333, 0.2383], ["N", 1.0, 0.3333, 0.2383], ["H", 0.3333, 1.0, 0.2604], ["H", 0.1667, 0.1667, 0.2604], ["H", 0.3333, 0.5, 0.2604], ["H", 0.5, 0.8333, 0.2604], ["H", 0.6667, 0.6667, 0.2604], ["H", 0.6667, 0.1667, 0.2604], ["H", 0.8333, 0.5, 0.2604], ["H", 0.0, 0.8333, 0.2604], ["H", 1.0, 0.3333, 0.2604], ["O", 0.5199, 0.1665, 0.7631], ["O", 0.1817, 0.8363, 0.9623], ["O", 0.1373, 0.459, 0.7297], ["O", 0.2673, 0.7331, 0.6968], ["Tm", 0.9588, 0.5031, 0.9077], ["O", 0.6587, 0.8547, 0.7686], ["Tm", 0.3112, 0.4095, 0.7244], ["Si", 0.8827, 0.7991, 0.7193], ["O", 0.9205, 0.6865, 0.8157], ["O", 0.4931, 0.0169, 0.958], ["O", 0.9745, 0.4788, 0.86], ["O", 0.8749, 0.2548, 0.6406], ["O", 0.8997, 0.456, 0.8038], ["O", 0.9704, 0.3014, 0.9138], ["Si", 0.5066, 0.5015, 0.8032], ["O", 0.8551, 0.1675, 0.9617], ["Si", 0.4626, 0.2454, 0.671], ["Tm", 0.1597, 0.1735, 0.7801], ["O", 0.4066, 0.3542, 0.6831], ["O", 0.0227, 0.8605, 0.6916], ["O", 0.0453, 0.9344, 0.9317], ["O", 0.1298, 0.1893, 0.7326], ["O", 0.9816, 0.8424, 0.7483], ["Si", 0.9902, 0.3057, 0.9496], ["Tm", 0.6733, 0.8813, 0.9113], ["O", 0.6948, 0.2627, 0.8409], ["O", 0.5126, 0.619, 0.8258], ["Tm", 0.7802, 0.4891, 0.8409], ["Si", 0.1251, 0.8606, 0.76], ["Tm", 0.5269, 0.1797, 0.8092], ["O", 0.1665, 0.9717, 0.7861], ["O", 0.8636, 0.6367, 0.7124], ["O", 0.899, 0.4445, 0.7415], ["Si", 0.6072, 0.9541, 0.664], ["O", 0.2273, 0.3466, 0.6431], ["O", 0.0855, 0.7008, 0.7726], ["Si", 0.5967, 0.7066, 0.7509], ["O", 0.8986, 0.6937, 0.9614], ["O", 0.6961, 0.9281, 0.6401], ["Si", 0.2199, 0.4567, 0.805], ["Tm", 0.8961, 0.2708, 0.8214], ["O", 0.9888, 0.4531, 0.9571], ["O", 0.7443, 0.0828, 0.8016], ["O", 0.9387, 0.0157, 0.7873], ["O", 0.3367, 0.6744, 0.9631], ["O", 0.819, 0.5603, 0.8879], ["O", 0.7454, 0.739, 0.9131], ["O", 0.3343, 0.3986, 0.7998], ["Si", 0.0297, 0.9849, 0.8998], ["O", 0.4423, 0.9785, 0.832], ["O", 0.0684, 0.7174, 0.9174], ["O", 0.9875, 0.1763, 0.6842], ["O", 0.9995, 0.9767, 0.6435], ["Tm", 0.9926, 0.9041, 0.8212], ["O", 0.4802, 0.5351, 0.9605], ["Si", 0.6407, 0.7446, 0.843], ["O", 0.804, 0.5705, 0.7672], ["Tm", 0.2546, 0.6748, 0.7456], ["Tm", 0.293, 0.7703, 0.9226], ["O", 0.6161, 0.8284, 0.8674], ["O", 0.504, 0.544, 0.642], ["O", 0.4611, 0.7153, 0.9176], ["Tm", 0.2589, 0.9231, 0.6885], ["O", 0.1925, 0.9339, 0.8477], ["O", 0.156, 0.1265, 0.8288], ["O", 0.7088, 0.7187, 0.7274], ["Si", 0.4978, 0.2466, 0.7367], ["O", 0.2615, 0.5906, 0.7861], ["O", 0.7184, 0.6604, 0.8559], ["O", 0.3402, 0.5373, 0.6847], ["O", 0.8854, 0.9541, 0.7165], ["O", 0.9506, 0.8515, 0.8769], ["O", 0.7601, 0.8551, 0.8202], ["O", 0.6478, 0.3011, 0.9607], ["O", 0.3842, 0.2904, 0.7472], ["O", 0.3682, 0.1693, 0.9603], ["O", 0.1747, 0.0991, 0.8854], ["O", 0.1396, 0.8369, 0.6472], ["Si", 0.305, 0.8767, 0.8507], ["O", 0.6409, 0.3863, 0.7262], ["Si", 0.3678, 0.4456, 0.66], ["O", 0.8592, 0.6964, 0.6461], ["O", 0.5708, 0.5821, 0.7734], ["Si", 0.8918, 0.1654, 0.8912], ["Si", 0.2452, 0.1043, 0.8536], ["O", 0.1347, 0.3198, 0.9603], ["Si", 0.8703, 0.2166, 0.6739], ["O", 0.196, 0.4728, 0.8396], ["Si", 0.1465, 0.563, 0.8589], ["Si", 0.796, 0.5091, 0.7348], ["Si", 0.9318, 0.5989, 0.7883], ["Si", 0.9933, 0.8393, 0.6566], ["O", 0.313, 0.675, 0.6435], ["O", 0.4382, 0.647, 0.7379], ["O", 0.9075, 0.2037, 0.735], ["Si", 0.5056, 0.1693, 0.9471], ["O", 0.5808, 0.4144, 0.8137], ["O", 0.4878, 0.9822, 0.6491], ["O", 0.2412, 0.8837, 0.7363], ["O", 0.9212, 0.0437, 0.9051], ["O", 0.9147, 0.3598, 0.6918], ["O", 0.4112, 0.1871, 0.8513], ["Tm", 0.5546, 0.1134, 0.8749], ["Si", 0.806, 0.6995, 0.8865], ["Si", 0.3607, 0.6935, 0.6763], ["O", 0.3636, 0.9016, 0.8843], ["O", 0.5155, 0.1798, 0.9128], ["Si", 0.9673, 0.366, 0.7249], ["O", 0.0808, 0.3143, 0.7946], ["O", 0.3349, 0.1308, 0.6509], ["Si", 0.4749, 0.6704, 0.9502], ["O", 0.1808, 0.5868, 0.8934], ["O", 0.7147, 0.0891, 0.683], ["O", 0.521, 0.813, 0.6833], ["O", 0.2148, 0.7138, 0.8428], ["O", 0.9442, 0.1995, 0.8593], ["Si", 0.0395, 0.7935, 0.9442], ["O", 0.6031, 0.3153, 0.6518], ["Si", 0.9756, 0.1197, 0.7174], ["O", 0.725, 0.0954, 0.896], ["O", 0.446, 0.1609, 0.7029], ["O", 0.6231, 0.8131, 0.9604], ["Si", 0.7721, 0.9601, 0.792]]}, "definitions": "The barrier for holes is the channel's valence edge less the insulator's, and that for electrons is the insulator's conduction edge less the channel's. By our own rule, the glass's valence edge passes over one filled level for every 20 anions, which in oxides usually puts it 0.2 to 0.7 eV under the highest, and with nitrogen can put it further. Its conduction edge passes over up to as many empty levels that are spread over fewer than ten atoms.", "run_times": ["r²SCAN and HSE06 on the channel's crystal in our DFT code (4 atoms): 11 s on 16 vCPUs (Intel Xeon).", "melt, quench and vibrations of the glass with PET-MAD, 6 runs (114 atoms): 1,681 to 2,098 s each on 4 vCPUs (AMD EPYC, Intel Xeon).", "r²SCAN relaxation of the glass in our DFT code, 6 runs (114 atoms): 259 to 914 s each on 16 vCPUs (AMD EPYC, Intel Xeon).", "levels of the glass in our DFT code, once with HSE06 and twice with dielectric-dependent PBE0, 6 runs (114 atoms): 216 to 539 s each on 16 vCPUs (AMD EPYC, Intel Xeon).", "melt and quench of the insulator on the channel with PET-MAD, 10 runs (291 atoms): 1,097 to 1,828 s each on 16 vCPUs (AMD EPYC, Intel Xeon).", "r²SCAN relaxation of the stack in our DFT code, 10 runs (381 atoms): 463 to 1,417 s each on 16 vCPUs (AMD EPYC, Intel Xeon)."]}